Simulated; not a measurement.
{"formula": "Na2NpSnS4", "space_group": "P2/m", "property": "refractive index and optical absorption", "method": {"name": "r²SCAN by independent particles, moved to HSE06's gap, without excitons, local fields, phonons or spin–orbit coupling", "program": "dft", "known_error": "We have no test on magnets, and in our tests on 54 other crystals with direct gaps over 1.2 eV, it missed the refractive index measured below the gap by 3% on average."}, "notes": ["In a magnet one shift for all transitions is crude, and those within an ion's own shell, which colour many such crystals, are missing. With Np, spin–orbit coupling could lower the edge by anything from almost nothing to about 1.2 eV, and no value from this spectrum is corrected for that. If p, d or f levels of Np form a band edge, spin–orbit coupling mixes them, which can brighten a weak or forbidden transition, though not one that parity forbids. r²SCAN misplaces the f levels of Np, so the transitions from or to them are unreliable.", "Spin–orbit coupling, which is left out, splits a partly filled f shell, and may change the gap and this spectrum markedly.", "The onsets share the error of HSE06's gap. We have no test on such magnets, and in our tests on four magnetic dioxides of actinides HSE06 missed the measured gap by 0.3 eV on average.", "The remaining notes are on the crystal's structure and ground state.", "A partly filled 5f shell has several states in r²SCAN, and a calculation can end in one that is up to 0.1 eV per atom above the lowest, with another gap and another ranking of the magnetic orders.", "The ground state's moments on neptunium are the spins alone, without the orbital moments that spin–orbit coupling brings. The real moments on neptunium, and their order, may be quite different, or they may vanish.", "r²SCAN puts the filled 5f levels of neptunium too high and the empty ones too low, so the real gap may be much wider than r²SCAN's.", "r²SCAN can choose the wrong magnetic order, or give one to a crystal that really has none."], "caution": "Some of these results are doubtful; see the notes after them.", "values": {"refractive_index_at_long_wavelengths": 2.66, "electronic_permittivity": 7.09, "refractive_index_at_589_nm": 2.67, "refractive_index_at_589_nm_by_polarisation": {"at 34° from a": 2.47, "along b": 2.73, "at 15° from c": 2.79}, "birefringence_at_long_wavelengths": 0.533, "birefringence_at_589_nm": 0.32, "abbe_number": null, "onset_of_direct_absorption_at_1_per_μm_eV": 1.31, "onset_above_band_gap_eV": 0.16, "onset_of_direct_absorption_at_10_per_μm_eV": 3.15, "direct_absorption_at_589_nm_per_μm": 3.5, "efficiency_of_an_ideal_solar_cell_0.5_μm_thick_by_direct_absorption_percent": 27.8}, "structure": {"cell": {"a": 6.904, "b": 4.053, "c": 7.175, "beta": 109.34}, "sites": [["Na", "1a", 0, 0, 0], ["Na", "1f", 0, 0.5, 0.5], ["Np", "1e", 0.5, 0.5, 0], ["Sn", "1g", 0.5, 0, 0.5], ["S", "2m", 0.272, 0, 0.7682], ["S", "2n", 0.2717, 0.5, 0.2354]], "relaxed_in": "r²SCAN", "starting_structure": "a calculated one from the Alexandria database"}, "ground_state": {"method": "r²SCAN", "program": "dft", "energy_above_hull_meV_per_atom": 37, "magnetic_order": "antiferromagnetic"}, "notes_on_the_results": {"notes": ["Every transition is moved up by 0.60 eV, which makes the least direct gap 1.28 eV, as in HSE06. The band gap in HSE06 is 1.15 eV, and without phonons nothing is absorbed between the two.", "The transition across r²SCAN's least direct gap is forbidden or nearly so: its Kane energy 2|p|²/m is under 0.01 eV. The first transition at that point whose mean Kane energy is 1 eV or more lies 1.87 eV higher.", "The polarisations' onsets lie close together: their spread, from where one reaches 1 per μm to where all do, is 0.05 eV.", "Up to 8 eV, the mean ε₂, smoothed by 0.1 eV, has peaks of 2.9 at 1.5 eV, 1.5 at 2.3 eV, 9.8 at 4.1 eV and 9.1 at 6.0 eV.", "Light of 589 nm lies above the direct gap, so the index there is the real part of a complex one, which we haven't tested and which can change fast with the wavelength. The mean index rises by 0.0565 from 656 to 486 nm, for an Abbe number of 29.6, which doesn't count, since the crystal absorbs at or near those wavelengths.", "Sunlight (AM1.5G) offers 42.5 mA/cm² above the band gap of 1.15 eV, of which a film 500 nm thick on a mirror, with no reflection at its front, absorbs 35.5 by direct transitions. With only the radiative loss of a perfect absorber with that gap, a film's efficiency would be 27.8%."]}, "run_times": {"this_property": ["HSE06 single point with band energies, 2 runs (16 atoms, 30 k-points, bands at 8 k-points, spin-polarised): 7.6 to 14 min each on 16 vCPUs (Intel Xeon).", "PBEsol+U single point, 2 runs (16 atoms, 8 k-points, spin-polarised): 20 s to 2.9 min each on 4 vCPUs (Intel Xeon).", "PBEsol+U search for the lowest filling of the orbitals (16 atoms, 8 k-points, spin-polarised, light settings): 71 s on 4 vCPUs (Intel Xeon).", "r²SCAN single point with independent-particle optics, 2 runs (16 atoms, 112 k-points, spin-polarised): 78 s (1 k-point for the optics, 48 empty bands) and 19 min (94 empty bands, k·p interpolation between the k-points) on 16 vCPUs (Intel Xeon).", "Together these used 11 vCPU-hours."]}}